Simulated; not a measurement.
{"formula": "TbPO4", "space_group": "I4_1/amd", "property": "the optical frequencies, with the atoms that move in each", "method": {"name": "lattice dynamics at Γ, starting from the crystal as relaxed in optB86b-vdW", "program": "VASP 6.6.1", "run_in": "optB86b-vdW", "as_run": ["VASP calculated the vibrations at Γ from displacements in optB86b-vdW, for the relaxed crystal."], "in_general": "The harmonic frequencies at the zone centre of the primitive cell are calculated in the ground state's own method and magnetic order, for a metal or an insulator. They leave out the longitudinal shift, anharmonicity and the rest of the zone, so they can't show that a crystal is stable. Against 15 or more crystals' measurements, r²SCAN's and HSE06's highest frequency was typically 2 or 3% off, more if soft. Our DFT code gives the force constants, or VASP the forces on displaced atoms, from which our own scripts take them. The scripts impose the crystal's symmetry and the acoustic sum rule, and find the modes.", "caveats": ["Our PAW files hold the 4f electrons of Tb in the core, as those of a trivalent ion, so its 4f moments and levels are left out unless a method treats that shell by name."]}, "notes": ["VASP calculated the vibrations at Γ from displacements in optB86b-vdW, for the relaxed crystal."], "structure": {"origin_choice": 2, "cell": {"a": 6.931, "c": 6.066}, "sites": [["Tb", "4a", 0, 0.75, 0.125], ["P", "4b", 0, 0.25, 0.375], ["O", "16h", 0, 0.0748, 0.2155]], "relaxed_in": "optB86b-vdW", "starting_structure": "a measured one from the Crystallography Open Database"}, "values": {"lowest_optical_vibration_at_Γ_in_cm⁻¹": 102, "highest_vibration_at_Γ_without_the_longitudinal_shift_in_cm⁻¹": 1024}, "notes_on_the_results": {"notes": ["Optical vibrations at Γ in cm⁻¹, each with the element that has the largest share of its kinetic energy: 102 (100% O), 128 (×2, 66% Tb), 141 (93% Tb), 178 (×2, 67% O), 196 (×2, 50% O), 218 (100% O), 266 (54% O), 294 (×2, 73% O), 296 (66% O), 309 (100% O), 326 (×2, 94% O), 393 (100% O), 467 (100% O), 493 (×2, 71% O), 535 (100% O), 547 (×2, 78% O), 606 (65% O), 627 (70% O), 949 (100% O), 957 (×2, 59% O), 962 (100% O), 983 (×2, 59% O), 1022 (55% O), 1024 (60% O). In a polar crystal these are the transverse frequencies.", "Each element's frequency in cm⁻¹, if one of its atoms moved in every primitive cell, all in step, with the other atoms held, as a root mean square over sites and directions: Tb 156, P 709 and O 574. The root mean square of all the frequencies at Γ, with the three acoustic ones as zero, is 555 cm⁻¹."]}, "run_times": {"this_calculation": ["VASP, optB86b-vdW forces in one displaced cell for Γ phonons, 8 runs (12 atoms, 4×4×4 k-mesh): 58 s to 1.7 min each on 16 vCPUs, summing to 9.7 min."]}}